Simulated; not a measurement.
{"formula": "MgNi2Zn", "space_group": "I4/mmm", "property": "plasma frequency and Fermi velocity", "method": {"name": "r²SCAN", "program": "The DFT code and BoltzTraP2 26.3.1", "known_error": "In our tests on 28 metals, its plasma frequencies missed the measured ones by 13% in the median and were mostly too high, most of all in the magnets Fe and FeSn, at 1.7 and 2.6 times the measured."}, "notes": ["BoltzTraP2 interpolated the bands from 405 irreducible k-points. The sums over the Fermi surface are at 300 K, without spin–orbit coupling. The plasma frequency is Drude's, unscreened. All electrons are taken to have one mean free path λ, which isn't calculated. Correlations that make electrons heavier are left out."], "structure": {"cell": {"a": 3.955, "c": 6.345}, "sites": [["Mg", "2a", 0, 0, 0], ["Ni", "4d", 0, 0.5, 0.25], ["Zn", "2b", 0, 0, 0.5]], "relaxed_in": "r²SCAN", "starting_structure": "a calculated one from the Alexandria database"}, "values": {"plasma_frequency_eV": 6.06, "rms_fermi_velocity_1e5_m_per_s": 8.07, "resistivity_times_mean_free_path_1e-16_ohm_m2": 11.0, "lowest_plasma_frequency_eV": 5.09, "highest_plasma_frequency_eV": 7.64, "resistivity_times_mean_free_path_along_best_axis_1e-16_ohm_m2": 6.75, "resistivity_times_mean_free_path_along_worst_axis_1e-16_ohm_m2": 16.0}, "ground_state": {"method": "r²SCAN", "program": "dft", "energy_above_hull_meV_per_atom": 46, "magnetic_order": "none"}, "notes_on_the_results": {"notes": ["The plasma frequency is 5.09 eV in the ab plane and 7.64 along c, with a root mean square of 6.06. On their own k-mesh, these sums have 0.27 states per eV and atom at the Fermi level.", "The resistivity times λ is 16.0 × 10⁻¹⁶ Ω m² in the ab plane and 6.75 along c, with a harmonic mean of 11.0."]}, "run_times": {"this_property": ["r²SCAN single point with band energies, 3 runs (4 atoms, 864 k-points): from 9 s (bands at 163 k-points) to 14 s (bands at 405 k-points) on 4 vCPUs (AMD EPYC), summing to 33 s.", "BoltzTraP2, band interpolation and Boltzmann transport, 2 runs (4 atoms, 4 bands): 8 s (405 irreducible k-points) and 9 s (163 irreducible k-points) on 4 vCPUs (AMD EPYC).", "Together these used 3.3 vCPU-minutes."]}}